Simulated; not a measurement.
{"fragment": "Al(C2H5)", "formula": "AlC2H5", "covered_by": "Al*, 16 in the cell, or 13.8 a nm²", "face": "Al₃Sc(111)", "about": "Part of a network of reactions for the thermal atomic layer deposition of Al3Sc on itself. The slab was cut from the crystal at rev-vdW-DF2's lattice (a = 4.094 Å), and is 7.3 Å thick, with its lowest 50% of atoms held and Al and Sc outermost. In rev-vdW-DF2 it had the lowest surface energy of 9 endings of 5 low-index faces that aren't polar, each in its smallest cell, at chemical potentials midway between those of the film's equilibria with its two neighbouring solids. In rev-vdW-DF2's tests of this slab with Cl, CO and an adatom, a finer k-mesh than the energies' moved an energy of adsorption by up to 0.03 eV (2.3%), a wider cell (where the site was the same) by 0.04 eV (2.8%), and more held layers by 0.11 eV (7.6%), where the percentages are of those energies' mean size.", "method": "Plane-wave PAW DFT in our DFT code. rev-vdW-DF2 made the structures and vibrations, from starts that learned potentials proposed, and r²SCAN+rVV10, optB88-vdW and RPBE are single points on those structures. optB88-vdW is close kin to rev-vdW-DF2, so their agreement shows little. RPBE has no dispersion, so it binds large fragments too weakly, to the slab and to each other. A star marks what is adsorbed. Energies are electronic, with no zero-point energy unless they say so. PET-MAD ran with D3 dispersion. The slab is Al48Sc16, with its lowest 32 atoms held, in a cell of 1.16 nm² by 27.5 Å, with a dipole correction. Its k-mesh is 2×2 shifted for structures and 3×3 shifted for energies, which are extrapolated from a Gaussian smearing of 0.2 eV. Each energy had a search for lower electronic states. rev-vdW-DF2's also tested for a magnet, and the other methods have spin only where it found one. In a bond or a structure the slab's atoms are marked (s) and the layer's (l), and z is from the slab's highest atom under the layer alone. Atoms count as bonded within 1.22 times the sum of their covalent radii plus 0.1 Å, and hollows of different stacking aren't told apart. Wavenumbers are with the slab held still, so by the reduced mass the stretch of a bond to one of its atoms is too low, by up to about half where that atom is much the lighter. The layer is held still too, so the stretch of a heavy atom's bond to one of its light atoms can be several times too low. The layer serves as the surface. Its atoms stay near their places in the lowest arrangement found in which all touch the slab, and none of the slab's moves by over about 1.8 Å. Each energy is taken against that layer alone. Whatever the equation names is added to the whole layer. Whether such a layer would form, or last at a process's temperature, isn't tested here.", "the_layer_alone_in_rev-vdW-DF2": {"copies_by_their_bonds": {"Al to 2 Al and 1 Sc": 12, "Al to 3 Al": 4}, "contacts_of_bonding_length_between_copies": {"Al–Al": 48}}, "known_errors": ["Against 9 binding energies of H, O and small molecules on Ru, Rh and Ir, derived from measurements, the mean absolute error was 0.33 eV (29% of the mean size) in rev-vdW-DF2, 0.49 (43%) in r²SCAN+rVV10, 0.33 (29%) in optB88-vdW and 0.29 (25%) in RPBE. In rev-vdW-DF2, all of them were too strong. RPBE's error is mostly that of NH₃ and two alkanes, which it binds too weakly or not at all. In rev-vdW-DF2, 7 differences between them of over 0.2 eV (0.61 on average) were 25% off, and 100% had the right sign. So rev-vdW-DF2 missed our pass mark (0.2 eV and 25%, with differences under 50% off and 85% right in sign). Trends between faces are barely tested. No measured case had a halogen, a precursor or a large ligand, or was on Mo or a compound.", "In all 26 whole reactions that were checked against tabulated enthalpies (of metal halides, carbonyls and RuO₄), all four methods put the way from the gaseous precursor to the film too far uphill, by a mean 1.6 to 1.9 eV a molecule (47% to 57% of the mean size). Their spread doesn't show this error, and how it's shared among the steps is unknown.", "That check is of clean faces. Among spectators only two values were checked, water's binding among O on Ru and CO's barrier to burning among O on Rh (with 0.44 of a layer, against the measured 0.5), and the mean absolute error was 0.18 eV (20% of the mean size) in rev-vdW-DF2, 0.33 (37%) in r²SCAN+rVV10, 0.18 (21%) in optB88-vdW and 0.27 (30%) in RPBE. These are too few for a pass.", "A lower arrangement may exist. A fragment that is no step's reactant has seldom had such a start.", "Of 161 random states and tops on covered faces, a search twice as long from another seed found one lower by over 0.1 eV for 29 (18%), by 1.12 eV at most, and only a higher one for 25. It found one for 1 of the 2 that had none.", "In 14 random cases with no spin in the narrower cells, VASP's r²SCAN+rVV10 gave the saddles' heights over their two ends within 0.008 eV of this program's on average (1.0% of their mean size), and 0.04 eV at worst."], "search": "The learned potential PET-MAD relaxed 112 starts, and then 64 changes to the lowest. Another learned potential relaxed the lowest again, with more starts. DFT relaxed 5 of the proposed structures.", "reaction": "Al(solid) + 2 CH4(g) → Al(C2H5)* + 1.5 H2(g)", "its_energy_eV": {"covered": {"rev-vdW-DF2": 1.04, "r²SCAN+rVV10": 1.24, "optB88-vdW": 0.89, "RPBE": 1.52, "range": "0.63 eV, 54% of their mean size (0.35 eV without RPBE)", "signs": "agree"}, "clean": {"rev-vdW-DF2": 0.79, "r²SCAN+rVV10": 0.85, "optB88-vdW": 0.66, "RPBE": 1.22}}, "rise_from_the_clean_face_eV": {"rev-vdW-DF2": 0.26, "r²SCAN+rVV10": 0.39, "optB88-vdW": 0.23, "RPBE": 0.3, "range": "0.16 eV, 54% of their mean size (0.16 eV without RPBE)", "signs": "agree"}, "in_rev-vdW-DF2": {"bonded": "Al to 3 Al", "bonded_on_the_clean_face": "Al to 3 Al", "bonds_to_the_slab_Å": {"Al1–Al(l)": [2.59, 2.6, 2.62]}, "own_bonds_Å": {"Al1–C2": 1.98, "C2–H3": 1.1, "C2–H4": 1.1, "C2–C5": 1.54, "C5–H6": 1.1, "C5–H7": 1.1, "C5–H8": 1.1}, "bader_charge_e": 0.57, "bader_charges_e": {"Al1": 1.24, "C2": -0.65, "H3": -0.01, "H4": -0.01, "C5": 0.04, "H6": -0.02, "H7": -0.02, "H8": -0.01}, "work_function_eV": {"the_layer_alone": 4.29, "with_it": 4.19}, "wavenumbers_cm-1": "38 55 77 129 148 191 222 273 590 596 898 930 978 1153 1209 1363 1396 1445 1451 2920 2929 2963 2977 2988", "structure_Å": "Al1 0.00 0.00 4.20; C2 0.23 0.10 6.16; H3 -0.66 0.61 6.59; H4 0.22 -0.93 6.56; C5 1.52 0.83 6.57; H6 2.41 0.32 6.17; H7 1.53 1.86 6.19; H8 1.63 0.88 7.66; Al(l) 0.04 1.86 2.38; Al(l) 1.65 -0.95 2.40; Al(l) -1.60 -0.96 2.40"}, "run_times": ["a search for a fragment's layers with the learned potential PET-MAD (84 atoms): 1,716 s on 16 vCPUs (AMD EPYC).", "anneals by molecular dynamics, and relaxations with a learned potential, and not DFT (80 atoms): 52 s on one shared H100.", "relaxations with a learned potential, and not DFT, 2 runs (80 to 88 atoms): 1 to 23 s each on one shared H100.", "rev-vdW-DF2 relaxation of a slab in our DFT code, 9 runs (80 to 88 atoms): 39 to 536 s each on 16 vCPUs (AMD EPYC, Intel Xeon).", "rev-vdW-DF2 single point on a slab in our DFT code, with a search for lower electronic states, 5 runs (80 to 88 atoms): 17 to 438 s each on 16 vCPUs (AMD EPYC, Intel Xeon).", "a search for a fragment's poses with the learned potential PET-MAD (88 atoms): 656 s on 16 vCPUs (AMD EPYC).", "r²SCAN+rVV10 single point on a slab in our DFT code, with a search for lower electronic states, 2 runs (80 to 88 atoms): 131 to 192 s each on 16 vCPUs (AMD EPYC, Intel Xeon).", "optB88-vdW single point on a slab in our DFT code, with a search for lower electronic states, 2 runs (80 to 88 atoms): 52 to 98 s each on 16 vCPUs (Intel Xeon).", "RPBE single point on a slab in our DFT code, with a search for lower electronic states, 2 runs (80 to 88 atoms): 23 to 34 s each on 16 vCPUs (AMD EPYC, Intel Xeon).", "rev-vdW-DF2 force constants of an adsorbate by finite differences in our DFT code, 2 runs (88 atoms): 282 to 736 s each on 16 vCPUs (AMD EPYC, Intel Xeon)."]}